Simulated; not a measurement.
{"formula": "Sc4S", "space_group": "R-3m", "property": "plasma frequency and Fermi velocity", "method": {"name": "r²SCAN", "program": "The DFT code and BoltzTraP2 26.3.1", "known_error": "In our tests on 28 metals, its plasma frequencies missed the measured ones by 13% in the median and were mostly too high, most of all in the magnets Fe and FeSn, at 1.7 and 2.6 times the measured."}, "notes": ["BoltzTraP2 interpolated the bands from 728 irreducible k-points. The sums over the Fermi surface are at 300 K, without spin–orbit coupling. The plasma frequency is Drude's, unscreened. All electrons are taken to have one mean free path λ, which isn't calculated. Correlations that make electrons heavier are left out.", "These are the figures of the magnetic order that is given, and can change much with that order.", "The remaining notes are on the crystal's structure and ground state.", "r²SCAN can give a metal moments that are too large, or that the real one lacks, and can choose the wrong order."], "values": {"plasma_frequency_eV": 1.94, "rms_fermi_velocity_1e5_m_per_s": 2.15, "resistivity_times_mean_free_path_1e-16_ohm_m2": 29.3, "lowest_plasma_frequency_eV": 1.34, "highest_plasma_frequency_eV": 2.18, "resistivity_times_mean_free_path_along_best_axis_1e-16_ohm_m2": 23.0, "resistivity_times_mean_free_path_along_worst_axis_1e-16_ohm_m2": 64.3}, "structure": {"cell": {"a": 3.438, "c": 33.465}, "sites": [["Sc", "6c", 0, 0, 0.2056], ["Sc", "6c", 0, 0, 0.381], ["S", "3a", 0, 0, 0]], "relaxed_in": "r²SCAN", "starting_structure": "a calculated one from the Alexandria database"}, "ground_state": {"method": "r²SCAN", "program": "dft", "energy_above_hull_meV_per_atom": 63, "magnetic_order": "antiferromagnetic"}, "notes_on_the_results": {"notes": ["The plasma frequency is 2.18 eV in the ab plane and 1.34 along c, with a root mean square of 1.94. On their own k-mesh, these sums have 0.71 states per eV and atom at the Fermi level.", "The resistivity times λ is 23.0 × 10⁻¹⁶ Ω m² in the ab plane and 64.3 along c, with a harmonic mean of 29.3."]}, "run_times": {"this_property": ["r²SCAN single point with band energies, 7 runs (10 atoms, 392 k-points, spin-polarised): from 19 s (bands at 44 k-points) to 41 s (bands at 728 k-points) on 16 vCPUs (AMD EPYC), summing to 3.3 min.", "BoltzTraP2, band interpolation and Boltzmann transport, 4 runs (10 atoms): from 5 s (16 bands, 44 irreducible k-points) to 9 s (18 bands, 728 irreducible k-points) on 4 vCPUs (Intel Xeon), summing to 26 s.", "Together these used 55 vCPU-minutes."]}}